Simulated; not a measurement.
{"subject": "A step of wet etching: the B–O bond of BF₂–OSi(OH)₃, attacked in water by H₃PO₄, with 3 further water molecules", "context": "The cluster is a free molecule that stands for one site of borosilicate glass, with no lattice to hold it. The etchant is met in hot phosphoric acid. Clusters and etchants are crossed systematically, so this needn't be a workable etch, and one step's rate isn't a film's etch rate.", "cluster_smiles": "O[Si](O)(O)[O:2][B:1](F)F", "etchant_smiles": "[OH:3]P(O)(O)=O", "numbered_atoms": "1 is the centre, 2 leaves it, and 3 or an atom like it attacks. Protons on N, O, S and halogens are free to move, so the names are of the starting forms.", "total_charge": 0, "method": {"search": "A learned potential (OrbMol-v2), with a correction for the solvent that we fitted to DFT, searched at random for the complexes, intermediates and saddles, with protons passing directly or by way of the other molecules. It kept only paths on which the named etchant breaks the named bond, though a water may bind the centre too, and which leave the cluster's other bonds whole. So an attack by another of the molecules, on another bond or on a capping group may be faster. Most of that search ran on a quicker network that we taught to copy the potential, which then refined the lowest. All structures are closed shells, so no path by way of radicals, or of the solid's own electrons and holes, was searched.", "structures_and_vibrations": "B3LYP-D4 in PySCF, in a C-PCM continuum of water with SMD's radii (but at least 2 Å for metals), then converged the lowest candidates, followed each saddle downhill to both its ends by relaxations in short steps, and gave the vibrations, by differences of its forces. Its basis is def2-SVP on H to F, and def2-TZVP on heavier atoms without the main groups' f functions, with diffuse functions on N, chalcogens and halogens. Every structure, vibration and energy here is from DFT or beyond. ", "energies": "Final energies are single points by PySCF, in the def2-TZVPD basis with density fitting, in SMD's continuum of water at 25 °C, with SMD18's radii for Br and I and at least 2 Å for each metal. Elements past Kr have def2's scalar-relativistic core potentials, and there is no other relativity, no spin–orbit coupling and no counterpoise correction. The second continuum is C-PCM, with 1.2 times the van der Waals radii (1.32 Å for H, and at least 2.4 Å for metals) and no surface tensions. The values in a vacuum are on the same structures. There most ions with two or more negative charges don't bind their last electrons, which only the basis holds in. CCSD(T) is a composite estimate of its basis limit in a vacuum, with ωB97M-V's solvation energy added: Hartree–Fock in quadruple zeta, MP2's correlation extrapolated from triple and quadruple zeta (both by PySCF), and Psi4's DLPNO-CCSD(T) less its local MP2 in triple zeta, with its normal cut-offs, but for a tight one on pairs and looser ones on triples. The bases are jun-cc-pV(n+d)Z for H, B to F and Al to Cl, cc-pwCVnZ for the d block, and aug-cc-pwCVnZ less its highest diffuse shell for the heavier p block, with core potentials from Cu on. The d block's outer cores and the heavier p block's d shells are correlated, and other cores are frozen. On 14 small reactions of ours, the local approximation was 0.014 eV (0.6% of their mean size) from canonical CCSD(T) on average, and at most 0.04 eV (3%), and bound every complex a little too weakly.", "charges_and_bond_orders": "Charges, Wiberg's bond orders (both in intrinsic atomic orbitals) and frontier levels are ωB97M-V's in SMD. Atoms are numbered by their lines in that point's own structure, and angles are in degrees.", "free_energies": "A free energy adds to each method's energy the zero-point and thermal terms of a rigid rotor and harmonic oscillator, with Grimme's free-rotor entropy for soft modes, at 1 mol/L. Each state is the lowest arrangement that was found for it, with no symmetry number or entropy of conformers, so values are for one bond. Changes of conformer and of hydrogen bonds, the moves of protons away from an intermediate's centre or within the reactants' and products' complexes, and a metal's uptake of water are all taken to be fast.", "barriers_and_rates": "The barrier is the largest rise in free energy along the path, from the separate reactants, their complex, or any intermediate that is reached before that rise's top. B3LYP-D4, with estimated thermal terms, judges which minima off the path are so reached. But where such a minimum seemed deep enough to raise the barrier, and its way in lay within about 30 kJ/mol of that top, ωB97M-V at 25 °C settles it for all methods. Every method's barrier is along the path that is lowest by ωB97M-V, which needn't be its own lowest. Rates are Eyring's, with no tunnelling or recrossing. The continuum is that of pure water at 25 °C at every temperature, which is a rough stand-in for a hot or concentrated bath, and its own entropy is counted in the energy. Bringing molecules together costs a gas's entropy here, so a barrier from the separate reactants probably grows too fast with temperature, by roughly 15 kJ/mol in 100 K, and these rates give no reliable activation energy."}, "known_errors": "These calculations missed their check against measurements, in every method. On 31 measured rates of molecules in water, ωB97M-V's barriers are 13 kJ/mol (17%) off on average, which is over a hundredfold in rate. It orders 49 of 53 clearly different pairs of molecules' rates rightly, but its differences are about as far off as the measured ones are large. Against 19 etch rates of Si, Ge and their compounds, each taken as one site's barrier, it's 27 kJ/mol (30%) off, and orders only 16 of 21 clear pairs rightly, so it doesn't predict selectivities. Its 22 activation energies are 30 kJ/mol (51%) too low on average. No molecule tested an oxidation, fluoride's attack on Si, or any bond of Si or Ge but Si–O, and nothing tested HfO₂, ZrO₂, a low-k film or any III–V compound but AlN. For four reactions of fluoroborates, ωB97M-V's barriers are 16 kJ/mol (17%) off on average. In our own tests, three new searches in place of the one, with an earlier and less thorough way of following them up, moved 102 barriers by 4 kJ/mol (6%) on average, 13 of them by over 10, and by at most 26. Converging and vibrating the structures again in a triple-zeta basis on every atom moved 21 smaller cases' barriers by 1.2 kJ/mol (1.4%) on average, and by at most 4. The forces leave out the grid's response. Adding it, on a finer grid, moved 34 structures' free energies by 0.3 kJ/mol on average (0.4% of a typical barrier), and by at most 3.", "separate_reactants": {"about": "The zero of every level is the cluster alone at 1 mol/L, and the etchant together with its waters at 1 mol/L, each in the continuum.", "cluster": {"centre": "B6", "centre's_charge": 1.18, "centre's_neighbours": [{"atoms": "B6–O5", "group": "O(Si), which leaves", "length_ang": 1.337, "bond_order": 1.03, "charge": -0.87, "hydrogen_bonds_accepted": 0}, {"atoms": "B6–F7", "group": "F", "length_ang": 1.334, "bond_order": 0.87, "charge": -0.44, "hydrogen_bonds_accepted": 0, "angle_from_the_leaving_atom": 121}, {"atoms": "B6–F8", "group": "F", "length_ang": 1.338, "bond_order": 0.86, "charge": -0.44, "hydrogen_bonds_accepted": 0, "angle_from_the_leaving_atom": 123}], "highest_filled_eV": -11.896, "lowest_empty_eV": 0.485}, "etchant_with_its_waters": {"molecules": "H₃PO₄ + 3 H₂O", "highest_filled_eV": -11.023, "imaginary_modes_counted_as_real_per_cm": ["14i"]}}, "mechanism": "associative: the centre takes a new group, and the bond breaks afterwards", "lowest_path_found": [{"point": "the reactants' complex", "molecules": "BSiH₃O₄F₂ + H₃PO₄ + 3 H₂O", "free_energy_at_25_C_kJ_per_mol": {"ωB97M-V": 10.9, "PBE0-D3(BJ)": 6.7, "r²SCAN-D4": 0.8, "LC-ωPBE-D3(BJ)": 13.9, "ωB97M-V in C-PCM": 7.8}, "energy_without_thermal_terms_by_ωB97M-V_kJ_per_mol": -59.9, "centre": "B6", "centre's_charge": 1.13, "centre's_neighbours": [{"atoms": "B6–O5", "group": "O(Si), which leaves", "length_ang": 1.337, "bond_order": 1.02, "charge": -0.87, "hydrogen_bonds_accepted": 0}, {"atoms": "B6–F7", "group": "F", "length_ang": 1.338, "bond_order": 0.86, "charge": -0.44, "hydrogen_bonds_accepted": 0, "angle_from_the_leaving_atom": 120}, {"atoms": "B6–F8", "group": "F", "length_ang": 1.337, "bond_order": 0.86, "charge": -0.43, "hydrogen_bonds_accepted": 0, "angle_from_the_leaving_atom": 123}]}, {"point": "held point 1", "what": "No lower saddle was found for this part, in which B6–O11 forms and H27 moves from O13 to O16. In its place this is the structure relaxed with B6–O11 held apart, from which DFT falls to the bonded side when it's let go.", "force_left_on_that_bond_eV_per_ang": 0.12, "free_energy_at_25_C_kJ_per_mol": {"ωB97M-V": 16.1, "PBE0-D3(BJ)": 9.9, "r²SCAN-D4": 6.5, "LC-ωPBE-D3(BJ)": 17.6, "ωB97M-V in C-PCM": 7.9}, "energy_without_thermal_terms_by_ωB97M-V_kJ_per_mol": -51.7, "centre": "B6", "centre's_charge": 1.15, "centre's_neighbours": [{"atoms": "B6–O5", "group": "O(Si), which leaves", "length_ang": 1.335, "bond_order": 1.03, "charge": -0.87, "hydrogen_bonds_accepted": 0}, {"atoms": "B6–F7", "group": "F", "length_ang": 1.337, "bond_order": 0.86, "charge": -0.44, "hydrogen_bonds_accepted": 0, "angle_from_the_leaving_atom": 123}, {"atoms": "B6–F8", "group": "F", "length_ang": 1.336, "bond_order": 0.86, "charge": -0.44, "hydrogen_bonds_accepted": 0, "angle_from_the_leaving_atom": 120}, {"atoms": "B6–O11", "group": "O(P)", "length_ang": 3.096, "bond_order": 0.04, "charge": -1.03, "hydrogen_bonds_accepted": 1, "angle_from_the_leaving_atom": 92}]}, {"point": "intermediate 1", "what": "an adduct", "molecules": "BSiH₅PO₈F₂⁻ + H₃O⁺ + 2 H₂O", "free_energy_at_25_C_kJ_per_mol": {"ωB97M-V": -32.9, "PBE0-D3(BJ)": -36.8, "r²SCAN-D4": -40.4, "LC-ωPBE-D3(BJ)": -36.2, "ωB97M-V in C-PCM": -27.9}, "energy_without_thermal_terms_by_ωB97M-V_kJ_per_mol": -113.0, "centre": "B6", "centre's_charge": 1.0, "centre's_neighbours": [{"atoms": "B6–O5", "group": "O(Si), which leaves", "length_ang": 1.431, "bond_order": 0.81, "charge": -0.92, "hydrogen_bonds_accepted": 0}, {"atoms": "B6–F7", "group": "F", "length_ang": 1.429, "bond_order": 0.69, "charge": -0.51, "hydrogen_bonds_accepted": 1, "angle_from_the_leaving_atom": 111}, {"atoms": "B6–F8", "group": "F", "length_ang": 1.409, "bond_order": 0.73, "charge": -0.51, "hydrogen_bonds_accepted": 0, "angle_from_the_leaving_atom": 110}, {"atoms": "B6–O11", "group": "O(P)", "length_ang": 1.497, "bond_order": 0.68, "charge": -0.87, "hydrogen_bonds_accepted": 0, "angle_from_the_leaving_atom": 113}]}, {"point": "held point 2", "what": "No lower saddle was found for this part, in which B6–O5 breaks and H21 moves from O11 to O5. In its place this is the structure relaxed with O5–B6 held apart, from which DFT falls to the bonded side when it's let go.", "force_left_on_that_bond_eV_per_ang": 0.05, "free_energy_at_25_C_kJ_per_mol": {"ωB97M-V": 44.7, "PBE0-D3(BJ)": 36.7, "r²SCAN-D4": 32.4, "LC-ωPBE-D3(BJ)": 45.8, "ωB97M-V in C-PCM": 50.1}, "energy_without_thermal_terms_by_ωB97M-V_kJ_per_mol": -27.4, "centre": "B6", "centre's_charge": 1.15, "centre's_neighbours": [{"atoms": "B6–O5", "group": "OH(Si), which leaves", "length_ang": 3.098, "bond_order": 0, "charge": -0.92, "hydrogen_bonds_accepted": 0}, {"atoms": "B6–F7", "group": "F", "length_ang": 1.33, "bond_order": 0.88, "charge": -0.43, "hydrogen_bonds_accepted": 0, "angle_from_the_leaving_atom": 106}, {"atoms": "B6–F8", "group": "F", "length_ang": 1.331, "bond_order": 0.88, "charge": -0.43, "hydrogen_bonds_accepted": 0, "angle_from_the_leaving_atom": 81}, {"atoms": "B6–O13", "group": "O(P)", "length_ang": 1.348, "bond_order": 0.99, "charge": -0.83, "hydrogen_bonds_accepted": 0, "angle_from_the_leaving_atom": 85}]}, {"point": "the products' complex", "molecules": "BH₄PO₅F₂ + SiH₄O₄ + 2 H₂O", "free_energy_at_25_C_kJ_per_mol": {"ωB97M-V": -22.3, "PBE0-D3(BJ)": -27.2, "r²SCAN-D4": -31.9, "LC-ωPBE-D3(BJ)": -25.6, "ωB97M-V in C-PCM": -24.6}, "energy_without_thermal_terms_by_ωB97M-V_kJ_per_mol": -100.4, "centre": "B6", "centre's_charge": 1.04, "centre's_neighbours": [{"atoms": "B6–O5", "group": "OH(Si), which leaves", "length_ang": 3.558, "bond_order": 0, "charge": -0.91, "hydrogen_bonds_accepted": 0}, {"atoms": "B6–F7", "group": "F", "length_ang": 1.408, "bond_order": 0.72, "charge": -0.48, "hydrogen_bonds_accepted": 1}, {"atoms": "B6–F8", "group": "F", "length_ang": 1.387, "bond_order": 0.77, "charge": -0.49, "hydrogen_bonds_accepted": 0}, {"atoms": "B6–O13", "group": "O(P)", "length_ang": 1.463, "bond_order": 0.74, "charge": -0.86, "hydrogen_bonds_accepted": 0}, {"atoms": "B6–O14", "group": "OH₂", "length_ang": 1.503, "bond_order": 0.65, "charge": -0.62, "hydrogen_bonds_accepted": 0}]}], "barrier": {"at_25_C_kJ_per_mol": {"ωB97M-V": 77.6, "PBE0-D3(BJ)": 73.4, "r²SCAN-D4": 72.7, "LC-ωPBE-D3(BJ)": 81.9, "ωB97M-V in C-PCM": 78.1}, "range_over_the_methods_kJ_per_mol": 9.2, "that_range_as_percent_of_ωB97M-V's_barrier": 12, "by_ωB97M-V_it_runs": "from intermediate 1 to held point 2", "its_parts_by_ωB97M-V_kJ_per_mol": {"energy_in_a_vacuum": 24.3, "the_continuum": 61.4, "zero_point_energy": -3.7, "thermal_enthalpy": 1.0, "minus_T_times_entropy": -5.3}, "the_same_rise_by_the_structures'_B3LYP-D4_kJ_per_mol": 77.8}, "rates": [{"celsius": 25, "barrier_by_ωB97M-V_kJ_per_mol": 77.6, "log10_of_the_rate_per_second_with_1_mol_per_L_of_etchant": {"ωB97M-V": -0.8, "PBE0-D3(BJ)": -0.1, "r²SCAN-D4": 0.0, "LC-ωPBE-D3(BJ)": -1.6, "ωB97M-V in C-PCM": -0.9}, "log10_of_the_dilute_rate_constant_from_the_separate_reactants_by_ωB97M-V_L_per_mol_s": 5.0}, {"celsius": 80, "barrier_by_ωB97M-V_kJ_per_mol": 77.0, "log10_of_the_rate_per_second_with_1_mol_per_L_of_etchant": {"ωB97M-V": 1.5, "PBE0-D3(BJ)": 2.1, "r²SCAN-D4": 2.2, "LC-ωPBE-D3(BJ)": 0.8, "ωB97M-V in C-PCM": 1.4}}, {"celsius": 160, "barrier_by_ωB97M-V_kJ_per_mol": 76.3, "log10_of_the_rate_per_second_with_1_mol_per_L_of_etchant": {"ωB97M-V": 3.8, "PBE0-D3(BJ)": 4.3, "r²SCAN-D4": 4.3, "LC-ωPBE-D3(BJ)": 3.2, "ωB97M-V in C-PCM": 3.3}}], "another_path": {"mechanism": "associative: the centre takes a new group, and the bond breaks afterwards", "points": ["the reactants' complex", "held point 1", "intermediate 1", {"point": "saddle 1", "what": "Between the two ends of its descents, H26 moves from O15 to O5 and H28 moves from O16 to O15.", "unstable_mode_per_cm": "493i", "that_mode_mostly_changes": ["O15–H26", "O5–H26"], "free_energy_at_25_C_kJ_per_mol": {"ωB97M-V": -15.6, "PBE0-D3(BJ)": -19.8, "r²SCAN-D4": -26.3, "LC-ωPBE-D3(BJ)": -19.5, "ωB97M-V in C-PCM": -14.6}, "energy_without_thermal_terms_by_ωB97M-V_kJ_per_mol": -85.0, "note": "By ωB97M-V, with the thermal terms, it lies under a neighbouring minimum, and so is no barrier from that side.", "centre": "B6", "centre's_charge": 1.03, "centre's_neighbours": [{"atoms": "B6–O5", "group": "OH(Si), which leaves", "length_ang": 1.504, "bond_order": 0.65, "charge": -0.81, "hydrogen_bonds_accepted": 0}, {"atoms": "B6–F7", "group": "F", "length_ang": 1.399, "bond_order": 0.74, "charge": -0.49, "hydrogen_bonds_accepted": 0, "angle_from_the_leaving_atom": 108}, {"atoms": "B6–F8", "group": "F", "length_ang": 1.394, "bond_order": 0.75, "charge": -0.5, "hydrogen_bonds_accepted": 0, "angle_from_the_leaving_atom": 108}, {"atoms": "B6–O9", "group": "O(P)", "length_ang": 1.467, "bond_order": 0.74, "charge": -0.86, "hydrogen_bonds_accepted": 0, "angle_from_the_leaving_atom": 110}], "other_changing_bonds": [{"atoms": "O5–H26", "length_ang": 1.167, "bond_order": 0.44}, {"atoms": "O15–H26", "length_ang": 1.259, "bond_order": 0.37}, {"atoms": "O16–H28", "length_ang": 1.673, "bond_order": 0.13}]}, {"point": "intermediate 2", "what": "an adduct", "molecules": "BSiH₆PO₈F₂ + 3 H₂O", "free_energy_at_25_C_kJ_per_mol": {"ωB97M-V": -13.4, "PBE0-D3(BJ)": -17.4, "r²SCAN-D4": -22.8, "LC-ωPBE-D3(BJ)": -16.5, "ωB97M-V in C-PCM": -15.6}, "energy_without_thermal_terms_by_ωB97M-V_kJ_per_mol": -88.4, "centre": "B6", "centre's_charge": 1.03, "centre's_neighbours": [{"atoms": "B6–O5", "group": "OH(Si), which leaves", "length_ang": 1.537, "bond_order": 0.6, "charge": -0.76, "hydrogen_bonds_accepted": 0}, {"atoms": "B6–F7", "group": "F", "length_ang": 1.39, "bond_order": 0.76, "charge": -0.49, "hydrogen_bonds_accepted": 0, "angle_from_the_leaving_atom": 106}, {"atoms": "B6–F8", "group": "F", "length_ang": 1.391, "bond_order": 0.75, "charge": -0.49, "hydrogen_bonds_accepted": 0, "angle_from_the_leaving_atom": 108}, {"atoms": "B6–O13", "group": "O(P)", "length_ang": 1.454, "bond_order": 0.76, "charge": -0.86, "hydrogen_bonds_accepted": 0, "angle_from_the_leaving_atom": 110}]}, {"point": "held point 3", "what": "No clearly lower saddle was found for this part, in which B6–O5 breaks. So B3LYP-D4 held that bond at a series of lengths, and relaxed each structure from its neighbour, starting from an arrangement that the learned potential had searched for. This is that scan's highest point.", "scan's_lengths_ang": [1.54, 1.64, 1.79, 1.97, 2.13, 2.3, 2.46, 2.62, 2.78, 2.94, 3.1], "scan's_B3LYP-D4_energies_above_a_minimum_with_the_bond_whole_kJ_per_mol": [16.6, 18.2, 28.4, 38.7, 43.8, 46.0, 47.4, 48.7, 50.1, 51.6, 53.1], "free_energy_at_25_C_kJ_per_mol": {"ωB97M-V": 45.6, "PBE0-D3(BJ)": 36.2, "r²SCAN-D4": 31.6, "LC-ωPBE-D3(BJ)": 45.6, "ωB97M-V in C-PCM": 50.6}, "energy_without_thermal_terms_by_ωB97M-V_kJ_per_mol": -28.3, "centre": "B6", "centre's_charge": 1.15, "centre's_neighbours": [{"atoms": "B6–O5", "group": "OH(Si), which leaves", "length_ang": 3.097, "bond_order": 0.03, "charge": -0.92, "hydrogen_bonds_accepted": 0}, {"atoms": "B6–F7", "group": "F", "length_ang": 1.333, "bond_order": 0.87, "charge": -0.43, "hydrogen_bonds_accepted": 0, "angle_from_the_leaving_atom": 95}, {"atoms": "B6–F8", "group": "F", "length_ang": 1.331, "bond_order": 0.88, "charge": -0.43, "hydrogen_bonds_accepted": 0, "angle_from_the_leaving_atom": 87}, {"atoms": "B6–O13", "group": "O(P)", "length_ang": 1.345, "bond_order": 1.0, "charge": -0.83, "hydrogen_bonds_accepted": 0, "angle_from_the_leaving_atom": 90}], "other_imaginary_modes_counted_as_real_per_cm": ["14i"]}, "the products' complex"], "barrier_at_25_C_kJ_per_mol": {"ωB97M-V": 78.5, "PBE0-D3(BJ)": 73.0, "r²SCAN-D4": 72.0, "LC-ωPBE-D3(BJ)": 81.8, "ωB97M-V in C-PCM": 78.5}}, "net_reaction": {"about": "That bond's reaction with the neutral reagent, between separate molecules in the continuum with no explicit water, each at 1 mol/L but for water, which is pure. Against eight measured equilibria, ωB97M-V's net reactions are 28 kJ/mol (109%) too favourable for the four in which HF replaces a borate's OH, and 6 (47%) off on average for the rest.", "smiles": "O=P(O)(O)O + O[Si](O)(O)OB(F)F >> O=P(O)(O)OB(F)F + O[Si](O)(O)O", "free_energy_at_25_C_kJ_per_mol": {"ωB97M-V": 18.0, "PBE0-D3(BJ)": 18.5, "r²SCAN-D4": 18.2, "LC-ωPBE-D3(BJ)": 18.6, "CCSD(T)": 17.7, "ωB97M-V in C-PCM": 21.6}, "energy_without_thermal_terms_by_ωB97M-V_kJ_per_mol": 19.8}, "starts_in_the_search": 9537, "doubts": ["Some of these results are doubtful; see the notes after them."], "series": ["B–OSi(OH)₃, with OH or F on the centre, in which what changes is the number of F groups on the centre", "BF₂–OSi(OH)₃ with each etchant"], "structures_ang": {"the separate cluster": ["O -1.781 0.660 1.053", "Si -0.411 -0.077 0.591", "O 0.725 0.113 1.736", "O -0.546 -1.670 0.285", "O -0.028 0.740 -0.793", "B 0.957 0.749 -1.697", "F 0.916 1.581 -2.739", "F 2.023 -0.056 -1.617", "H -2.229 0.372 1.863", "H 1.533 -0.423 1.716", "H -1.158 -1.988 -0.396"], "the reactants' complex": ["O -1.549 1.334 -2.040", "Si -0.859 1.926 -0.698", "O 0.746 1.634 -0.644", "O -1.142 3.520 -0.558", "O -1.606 1.244 0.605", "B -1.414 0.882 1.877", "F -2.362 0.203 2.531", "F -0.345 1.248 2.593", "O 2.163 -0.881 1.738", "P 1.219 -1.544 0.693", "O -0.221 -1.450 1.282", "O 1.539 -3.094 0.757", "O 1.356 -0.977 -0.685", "O 2.551 1.639 1.466", "O -0.754 -1.219 -2.420", "O -2.132 -2.121 -0.251", "H -1.310 0.406 -2.300", "H 1.034 0.689 -0.768", "H -0.839 4.122 -1.254", "H 2.342 0.129 1.631", "H -1.003 -1.739 0.665", "H 2.388 -3.359 0.360", "H 1.934 1.851 0.729", "H 3.438 1.839 1.126", "H 0.105 -1.243 -1.933", "H -0.606 -1.646 -3.277", "H -2.892 -1.539 -0.090", "H -1.779 -1.853 -1.135"], "held point 1": ["O 1.499 0.696 0.574", "Si 2.071 -0.080 -0.743", "O 1.634 -1.632 -0.838", "O 3.692 0.042 -0.748", "O 1.460 0.820 -1.984", "B 0.582 0.790 -2.988", "F 0.097 -0.344 -3.504", "F 0.169 1.925 -3.560", "O -0.560 2.296 0.296", "P -1.892 1.501 0.052", "O -1.820 0.510 -1.055", "O -2.861 2.723 -0.221", "O -2.383 0.891 1.404", "O 1.213 -0.640 2.856", "O -0.988 -2.006 -0.622", "O -1.365 -1.351 2.031", "H 1.445 0.215 1.448", "H 0.661 -1.854 -0.797", "H 4.216 -0.470 -1.384", "H 0.254 1.715 0.415", "H -1.448 -2.668 -1.159", "H -3.777 2.478 -0.436", "H 1.281 -0.110 3.667", "H 1.843 -1.370 2.973", "H -1.222 -1.766 1.149", "H -1.365 -1.122 -0.871", "H -1.974 -0.029 1.671", "H -0.463 -1.162 2.375"], "intermediate 1": ["O 1.541 0.945 0.787", "Si 1.990 0.179 -0.605", "O 1.916 -1.439 -0.417", "O 3.547 0.608 -0.853", "O 1.066 0.734 -1.808", "B -0.303 0.622 -2.211", "F -0.551 -0.628 -2.857", "F -0.640 1.668 -3.092", "O -0.492 2.536 0.428", "P -1.711 1.637 0.015", "O -1.246 0.624 -1.049", "O -2.749 2.655 -0.602", "O -2.376 0.927 1.148", "O 0.844 -0.726 2.812", "O -0.650 -2.423 -0.648", "O -1.402 -1.376 1.617", "H 1.356 0.380 1.579", "H 1.038 -1.882 -0.478", "H 3.986 0.313 -1.665", "H 0.343 2.002 0.632", "H -0.888 -1.955 -1.474", "H -2.428 3.180 -1.357", "H 0.714 -0.333 3.691", "H 1.470 -1.458 2.943", "H -1.160 -1.789 0.721", "H -0.838 -3.363 -0.799", "H -1.840 -0.457 1.435", "H -0.537 -1.184 2.105"], "held point 2": ["O 2.267 0.925 -0.465", "Si 1.159 1.631 -1.469", "O 1.909 2.953 -2.068", "O 0.744 0.652 -2.704", "O -0.118 2.055 -0.560", "B 0.094 1.349 2.449", "F 1.376 1.488 2.775", "F -0.685 2.424 2.540", "O -2.875 0.135 2.488", "P -1.777 -0.403 1.472", "O -2.009 0.283 0.162", "O -1.678 -1.895 1.507", "O -0.360 0.134 2.079", "O 2.077 -1.699 0.398", "O -1.199 -1.122 -2.021", "O -0.118 -2.770 -0.320", "H 3.189 0.894 -0.765", "H 1.480 3.451 -2.780", "H 0.036 -0.023 -2.550", "H -2.878 -0.301 3.358", "H -0.844 1.410 -0.358", "H -0.751 -2.520 0.451", "H 2.101 -0.749 0.132", "H 2.094 -1.692 1.368", "H -1.666 -0.613 -1.310", "H -1.877 -1.418 -2.649", "H -0.483 -2.231 -1.098", "H 0.792 -2.346 -0.060"], "the products' complex": ["O 2.543 0.357 0.719", "Si 2.002 1.582 -0.247", "O 0.919 0.905 -1.262", "O 3.336 2.189 -0.958", "O 1.268 2.795 0.553", "B -1.759 0.936 0.748", "F -1.448 2.246 1.163", "F -3.059 0.590 1.083", "O -0.758 -2.209 0.143", "P -0.444 -1.463 1.391", "O -1.242 -2.136 2.576", "O 1.059 -1.528 1.828", "O -0.767 0.055 1.364", "O -1.643 0.915 -0.751", "O 1.045 -1.616 -1.882", "O -2.497 -1.262 -1.695", "H 1.654 -0.835 1.410", "H 1.030 -0.056 -1.563", "H 3.286 3.036 -1.427", "H -3.433 -1.428 -1.503", "H -1.124 -1.727 3.453", "H -1.985 -1.796 -1.038", "H -0.677 0.969 -1.041", "H -2.054 0.062 -1.190", "H 0.657 -1.813 -2.748", "H 0.391 -1.943 -1.221", "H 0.348 2.687 0.859", "H 3.354 0.487 1.236"], "saddle 1": ["O -0.622 -2.714 -1.253", "Si 0.251 -1.531 -1.944", "O 0.061 -1.728 -3.541", "O 1.820 -1.509 -1.534", "O -0.455 -0.097 -1.401", "B 0.092 1.298 -1.531", "F 1.109 1.283 -2.492", "F -0.947 2.143 -1.916", "O 0.587 1.762 -0.230", "P 1.504 1.195 0.887", "O 1.687 -0.284 0.862", "O 0.930 1.766 2.219", "O 2.937 1.851 0.736", "O -1.629 1.882 2.280", "O -2.046 -0.230 0.419", "O -0.394 -1.984 1.448", "H -0.613 -2.723 -0.270", "H 0.587 -1.199 -4.159", "H 1.991 -1.101 -0.648", "H 0.413 -1.415 1.424", "H -2.927 -0.552 0.162", "H -0.096 1.809 2.283", "H -2.003 1.607 3.133", "H -1.920 1.199 1.638", "H 2.955 2.825 0.724", "H -1.275 -0.157 -0.573", "H -0.383 -2.456 2.295", "H -1.615 -0.939 0.983"], "intermediate 2": ["O -0.807 2.497 -0.097", "Si 0.610 1.951 -0.647", "O 0.632 1.328 -2.135", "O 1.744 3.104 -0.619", "O 1.038 0.654 0.381", "B 0.809 0.510 1.894", "F 1.603 -0.556 2.301", "F 1.193 1.704 2.496", "O -2.895 -0.624 2.474", "P -1.723 -0.508 1.422", "O -2.225 0.230 0.226", "O -1.240 -1.956 1.147", "O -0.599 0.274 2.173", "O 2.402 -1.204 -0.644", "O -1.380 -0.450 -2.284", "O -0.073 -2.482 -1.005", "H -1.498 1.799 0.043", "H -0.085 0.670 -2.342", "H 1.889 3.627 0.185", "H -2.678 -1.067 3.313", "H 1.628 -0.103 -0.030", "H 0.848 -2.153 -0.930", "H 2.892 -0.938 -1.440", "H 3.062 -1.580 -0.037", "H -1.872 -0.230 -1.456", "H -2.031 -0.469 -3.002", "H -0.732 -2.168 0.245", "H -0.512 -1.859 -1.632"], "held point 3": ["O 0.080 1.101 -2.595", "Si 0.722 1.838 -1.248", "O 1.495 3.222 -1.634", "O -0.445 2.319 -0.228", "O 1.773 0.762 -0.634", "B 1.772 0.605 2.459", "F 2.439 1.746 2.637", "F 2.495 -0.504 2.325", "O -1.615 -0.403 3.475", "P -0.785 -0.400 2.117", "O -1.627 0.310 1.100", "O -0.228 -1.747 1.804", "O 0.427 0.634 2.465", "O 1.083 -1.880 -0.501", "O -0.686 -1.414 -2.296", "O -2.761 -1.012 -0.936", "H -0.585 1.588 -3.107", "H 2.230 3.183 -2.264", "H -0.931 1.613 0.274", "H -1.231 -0.944 4.187", "H 1.575 -0.206 -0.606", "H -1.577 -1.306 -1.750", "H 1.724 -2.607 -0.541", "H 0.628 -1.928 0.387", "H 0.020 -1.728 -1.624", "H -0.406 -0.475 -2.525", "H -2.398 -0.550 -0.132", "H -3.188 -1.819 -0.609"]}, "notes_on_the_results": {"doubts": ["The highest point of the climb is held point 2, and no saddle, so the barrier is only a rough one."]}, "run_times": ["search by a learned potential (OrbMol-v2) plus a model of solvation (28 atoms): 674 s on 32 vCPUs (AMD EPYC).", "convergence of saddles, with the descents to their ends, by B3LYP-D4 in C-PCM water, in PySCF, 4 runs (28 atoms): 782 to 1,139 s each on 16 vCPUs (AMD EPYC, Intel Xeon).", "relaxation of the lowest candidates by B3LYP-D4 in C-PCM water, in PySCF, 4 runs (28 atoms): 416 to 586 s each on 16 vCPUs (AMD EPYC, Intel Xeon).", "vibrations by B3LYP-D4 in C-PCM water, in PySCF, 9 runs (28 atoms): 614 to 976 s each on 32 vCPUs (AMD EPYC, Intel Xeon).", "def2-TZVPD single points in PySCF, in four functionals in SMD water, and in ωB97M-V also in C-PCM and a vacuum, 9 runs (28 atoms): 744 to 985 s each on 8 vCPUs (AMD EPYC, Intel Xeon).", "search by a learned potential (OrbMol-v2) plus a model of solvation, 5 runs (11 to 28 atoms): 91 to 1,098 s each on 16 vCPUs (AMD EPYC, Intel Xeon).", "relaxed scan of a bond by B3LYP-D4 in C-PCM water, in PySCF (28 atoms): 892 s on 16 vCPUs (AMD EPYC).", "relaxation of the lowest candidates by B3LYP-D4 in C-PCM water, in PySCF, 6 runs (8 to 17 atoms): 57 to 276 s each on 4 vCPUs (AMD EPYC, Intel Xeon).", "vibrations by B3LYP-D4 in C-PCM water, in PySCF, 4 runs (8 to 11 atoms): 62 to 215 s each on 4 vCPUs (AMD EPYC).", "vibrations by B3LYP-D4 in C-PCM water, in PySCF, 2 runs (17 atoms): 212 to 213 s each on 16 vCPUs (AMD EPYC).", "def2-TZVPD single points in PySCF, in four functionals in SMD water, and in ωB97M-V also in C-PCM and a vacuum, 6 runs (8 to 17 atoms): 118 to 293 s each on 4 vCPUs (AMD EPYC, Intel Xeon).", "search by a learned potential (OrbMol-v2) plus a model of solvation, 3 runs (8 to 10 atoms): 161 to 421 s each on 4 vCPUs (AMD EPYC)."]}